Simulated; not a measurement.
{"material": "HfO2 with Al on 3.12% of the cation sites and F on 1.56% of the anion sites, stress-free", "series": ["Fluorite oxides with 1 Al on cation sites and 1 F on anion sites, in a cell of 32 formula units, stress-free: the host changes", "HfO2 with 1 X on cation sites and 1 F on anion sites, in a cell of 32 formula units, stress-free: the element X changes", "HfO2 with 1 Al on cation sites and 1 X on anion sites, in a cell of 32 formula units, stress-free: the element X changes", "HfO2 with n Al on cation sites and n F on anion sites, in a cell of 32 formula units, stress-free: the number n changes"], "method": "Plane-wave PAW DFT in our DFT code, with static nuclei, in a neutral periodic cell of 32 formula units, Hf31AlO63F. Structures were searched with the learned potential PET-MAD, which also proposed the steps, and relaxed on r²SCAN+rVV10's forces at the k-point (¼, ¼, ¼). Values in r²SCAN, PBEsol and LDA are each relaxed again in that functional, on its own lattice, and HSE06's are single points on the r²SCAN+rVV10 structures. Energies, gaps and charges are taken on four k-points that include Γ, after a search for lower electronic states, which also tries spin in the main method, and in the others if the gap is narrow. A gap is between the last filled and the first empty level there, a defect's included. The smooth cutoff is centred at 570 eV, or 510 eV in HSE06. The cell's edges are free and its angles held, but for the monoclinic phase's own. The polar phase's long axis is a, its polar and spacer layers alternate along b, and its polar axis is c. Space groups are those of the pure oxides. Each phase was tested for a plateau by relaxing its atoms further, towards 0.001 eV/Å, and then its cell if they moved, and any fall of over 0.5 meV per formula unit was kept. The cations are in one fixed quasi-random arrangement. Coordinations are Hoppe's effective ones, with their weighted bond lengths. PET-MAD tried each compensating vacancy or guest anion on each site in turn, separately in each stress-free phase. The search for the tetragonal phase leans against forms in which Hf and Zr lose their eighth bond, and of two searches for a sevenfold phase, one that keeps it whole is preferred to one that half collapses. Two cells' levels are lined up by the mean electrostatic potential at their O atoms. There is no vibrational, surface or interface energy.", "known_errors": ["The checks against measurements give mean differences, for r²SCAN+rVV10 unless another method is named. Our marks were set beforehand. A value's is in brackets, and changes between compositions or stresses have to be within 50% of their size, with 80% going the right way.", "The polar phase's lattice constants, against measured ones of HfO2 with Ce, Y or Zr and of ZrO2: 0.6% off on 16 values (mark 1%). This met our marks.", "The HSE06 gap, against a film of Hf0.5Zr0.5O2: 6% too high on 1 value (mark 10%). This met our marks.", "The tetragonal phase's energy over the monoclinic's at 0 K, against the heats of that change in hot HfO2 and ZrO2: 28% too high on 2 values (mark 30%); the change is 98% off. This missed our marks.", "Whether the dopants with which one lab found a high remanent polarisation (Y, La, Sr, Ba, Nd, Sm and Er) favour polar over monoclinic HfO2, at 6.25%, more than those with a low one (Al, Ga, In, Mg, Co and Ni): 42 of 42 pairs go the right way. This met our marks. The order within either group wasn't tested.", "Which way HfO2's phases move with more Y, Sr, Ba, Mg or Ce, against experiment: 5 of 6 go the right way. This met our marks. The wrong one is Mg's.", "Other dopants weren't checked, nor the effects of vacancies or strain.", "VASP's r²SCAN+rVV10 differs by 6% on 23 energies (of 36 meV per formula unit on average).", "In undoped crystals, on 33 energies (of 47 meV per formula unit on average), the differences from the RPA are 6% for r²SCAN+rVV10, 33% for r²SCAN, 13% for PBEsol, 35% for LDA and 50% for HSE06.", "A doped cell's stress-free phases are searched twice, the second time harder. So a lower form may remain.", "Another quasi-random arrangement of the dopants changed 84 energies between phases by 24% on average, and 28 meV per formula unit at most."], "doubts": ["Some of these results are doubtful; see the notes after them."], "energy_over_the_polar_phase_meV_per_formula_unit": {"monoclinic (P2₁/c)": {"r²SCAN+rVV10": -43.6, "r²SCAN": -60.7, "PBEsol": -60.0, "LDA": -49.5, "HSE06": -69.1, "methods_agree_on_the_sign": "yes"}, "antipolar orthorhombic (Pbca)": {"r²SCAN+rVV10": -10.0, "r²SCAN": -5.0, "PBEsol": -8.1, "LDA": -11.4, "HSE06": -2.2, "methods_agree_on_the_sign": "yes"}, "tetragonal (P4₂/nmc)": {"r²SCAN+rVV10": 55.9, "r²SCAN": 52.8, "PBEsol": 49.7, "LDA": 49.1, "HSE06": 47.1, "methods_agree_on_the_sign": "yes"}, "non-polar orthorhombic (Pbcn)": {"r²SCAN+rVV10": 51.9, "r²SCAN": 9.7, "PBEsol": 50.0, "LDA": 106.8, "HSE06": -13.3, "methods_agree_on_the_sign": "no"}}, "lowest_of_these": {"r²SCAN+rVV10": "monoclinic", "r²SCAN": "monoclinic", "PBEsol": "monoclinic", "LDA": "monoclinic", "HSE06": "monoclinic"}, "changes": {"from": "HfO2, stress-free", "the monoclinic (P2₁/c) phase's energy over the polar phase's, in meV per formula unit": {"r²SCAN+rVV10": 0.6, "r²SCAN": 1.0, "PBEsol": 0.8, "LDA": 0.1, "HSE06": 0.2, "methods_agree_on_the_sign": "too close to tell"}, "the antipolar orthorhombic (Pbca) phase's energy over the polar phase's, in meV per formula unit": {"r²SCAN+rVV10": 9.8, "r²SCAN": 11.0, "PBEsol": 8.6, "LDA": 7.2, "HSE06": 11.2, "methods_agree_on_the_sign": "yes"}, "the tetragonal (P4₂/nmc) phase's energy over the polar phase's, in meV per formula unit": {"r²SCAN+rVV10": -25.4, "r²SCAN": -29.9, "PBEsol": -25.6, "LDA": -19.2, "HSE06": -30.1, "methods_agree_on_the_sign": "yes"}, "the non-polar orthorhombic (Pbcn) phase's energy over the polar phase's, in meV per formula unit": {"r²SCAN+rVV10": -14.0, "r²SCAN": -10.7, "PBEsol": -12.6, "LDA": -16.2, "HSE06": -9.2, "methods_agree_on_the_sign": "yes"}, "the polar phase's gap, in eV": {"r²SCAN+rVV10": -0.02, "r²SCAN": -0.01, "PBEsol": -0.01, "LDA": -0.02, "HSE06": -0.01, "methods_agree_on_the_sign": "too close to tell"}, "the polar phase's last filled and first empty levels, in eV": {"HSE06": [-0.01, -0.02]}}, "phases": {"polar orthorhombic (Pca2₁)": {"search": "PET-MAD relaxed 91 starts, of which 91 kept this phase, and r²SCAN+rVV10 refined 16.", "r²SCAN+rVV10": {"a_b_c_A": [5.235, 5.007, 5.041], "volume_per_cation_site_A3": 33.03, "by_element": {"Al": {"coordination": 5.9, "bond_A": 1.948, "bader_charge_e": 2.6}, "Hf": {"coordination": 6.7, "bond_A": 2.128, "bader_charge_e": 2.73}, "O": {"coordination": 3.4, "bond_A": 2.12, "bader_charge_e": -1.37}, "F": {"coordination": 2.1, "bond_A": 2.115, "bader_charge_e": -0.87}}, "mean_anion_shifts_from_fluorite_A": {"tetragonal_along_a": 0.362, "polar_along_c": 0.271, "antipolar_along_c": 0.285}, "rms_shift_from_the_pure_phase_A": 0.08}, "r²SCAN": {"a_b_c_A": [5.254, 5.019, 5.057]}, "PBEsol": {"a_b_c_A": [5.232, 5.007, 5.039]}, "LDA": {"a_b_c_A": [5.183, 4.967, 4.995]}, "gap_eV": {"r²SCAN+rVV10": 4.96, "r²SCAN": 4.97, "PBEsol": 4.37, "LDA": 4.35, "HSE06": 6.13}, "lowest_sites_found": [{"what": "F", "bonded_sites": ["Al", "Hf", "Hf"], "nearest_dopant_A": 2.0}]}, "monoclinic (P2₁/c)": {"search": "PET-MAD relaxed 91 starts, of which 91 kept this phase, and r²SCAN+rVV10 refined 11.", "r²SCAN+rVV10": {"a_b_c_A": [5.276, 5.088, 5.161], "angles_deg": [90.0, 90.0, 99.2], "volume_per_cation_site_A3": 34.19, "by_element": {"Al": {"coordination": 5.3, "bond_A": 1.93, "bader_charge_e": 2.6}, "Hf": {"coordination": 6.7, "bond_A": 2.123, "bader_charge_e": 2.72}, "O": {"coordination": 3.4, "bond_A": 2.117, "bader_charge_e": -1.37}, "F": {"coordination": 3.0, "bond_A": 2.231, "bader_charge_e": -0.84}}}, "r²SCAN": {"a_b_c_A": [5.305, 5.11, 5.16], "angles_deg": [90.0, 90.0, 99.4]}, "PBEsol": {"a_b_c_A": [5.279, 5.092, 5.158], "angles_deg": [90.0, 90.0, 99.5]}, "LDA": {"a_b_c_A": [5.223, 5.044, 5.123], "angles_deg": [90.0, 90.0, 99.5]}, "gap_eV": {"r²SCAN+rVV10": 4.57, "r²SCAN": 4.6, "PBEsol": 3.97, "LDA": 3.94, "HSE06": 5.7}, "last_filled_and_first_empty_levels'_shifts_from_the_polar_phase_eV": {"HSE06": [0.07, -0.36]}, "lowest_sites_found": [{"what": "F", "bonded_sites": ["Al", "Hf", "Hf"], "nearest_dopant_A": 2.0}]}, "antipolar orthorhombic (Pbca)": {"search": "PET-MAD relaxed 91 starts, of which 91 kept this phase, and r²SCAN+rVV10 refined 18.", "r²SCAN+rVV10": {"a_b_c_A": [5.211, 4.984, 5.042], "volume_per_cation_site_A3": 32.74, "by_element": {"Al": {"coordination": 4.9, "bond_A": 1.936, "bader_charge_e": 2.6}, "Hf": {"coordination": 6.9, "bond_A": 2.132, "bader_charge_e": 2.73}, "O": {"coordination": 3.4, "bond_A": 2.124, "bader_charge_e": -1.37}, "F": {"coordination": 2.6, "bond_A": 2.216, "bader_charge_e": -0.83}}}, "r²SCAN": {"a_b_c_A": [5.222, 4.999, 5.057]}, "PBEsol": {"a_b_c_A": [5.21, 4.984, 5.04]}, "LDA": {"a_b_c_A": [5.169, 4.94, 4.995]}, "gap_eV": {"r²SCAN+rVV10": 4.81, "r²SCAN": 4.8, "PBEsol": 4.22, "LDA": 4.2, "HSE06": 5.97}, "last_filled_and_first_empty_levels'_shifts_from_the_polar_phase_eV": {"HSE06": [-0.08, -0.23]}, "lowest_sites_found": [{"what": "F", "bonded_sites": ["Al", "Hf", "Hf"], "nearest_dopant_A": 2.1}]}, "tetragonal (P4₂/nmc)": {"search": "PET-MAD relaxed 91 starts, of which 91 kept this phase, and r²SCAN+rVV10 refined 13.", "r²SCAN+rVV10": {"a_b_c_A": [5.192, 5.069, 5.048], "volume_per_cation_site_A3": 33.21, "by_element": {"Al": {"coordination": 4.7, "bond_A": 1.834, "bader_charge_e": 2.6}, "Hf": {"coordination": 6.6, "bond_A": 2.129, "bader_charge_e": 2.73}, "O": {"coordination": 3.3, "bond_A": 2.118, "bader_charge_e": -1.37}, "F": {"coordination": 1.1, "bond_A": 1.889, "bader_charge_e": -0.88}}, "rms_shift_from_the_pure_phase_A": 0.3, "share_of_Hf_and_Zr_with_eight_bonds_of_those_that_vacancies_allow": 0.45}, "r²SCAN": {"a_b_c_A": [5.215, 5.082, 5.061]}, "PBEsol": {"a_b_c_A": [5.186, 5.071, 5.049]}, "LDA": {"a_b_c_A": [5.127, 5.029, 5.006]}, "gap_eV": {"r²SCAN+rVV10": 5.04, "r²SCAN": 5.08, "PBEsol": 4.46, "LDA": 4.39, "HSE06": 6.23}, "last_filled_and_first_empty_levels'_shifts_from_the_polar_phase_eV": {"HSE06": [-0.06, 0.05]}, "lowest_sites_found": [{"what": "F", "bonded_sites": ["Al", "Hf", "Hf", "Hf"], "nearest_dopant_A": 2.1}]}, "non-polar orthorhombic (Pbcn)": {"search": "PET-MAD relaxed 91 starts, of which 91 kept this phase, and r²SCAN+rVV10 refined 12.", "r²SCAN+rVV10": {"a_b_c_A": [5.699, 4.891, 5.189], "volume_per_cation_site_A3": 36.16, "by_element": {"Al": {"coordination": 5.7, "bond_A": 1.931, "bader_charge_e": 2.61}, "Hf": {"coordination": 5.8, "bond_A": 2.079, "bader_charge_e": 2.74}, "O": {"coordination": 2.9, "bond_A": 2.072, "bader_charge_e": -1.38}, "F": {"coordination": 2.8, "bond_A": 2.204, "bader_charge_e": -0.85}}}, "r²SCAN": {"a_b_c_A": [5.724, 4.895, 5.206]}, "PBEsol": {"a_b_c_A": [5.701, 4.895, 5.185]}, "LDA": {"a_b_c_A": [5.629, 4.872, 5.132]}, "gap_eV": {"r²SCAN+rVV10": 5.26, "r²SCAN": 5.21, "PBEsol": 4.64, "LDA": 4.72, "HSE06": 6.41}, "last_filled_and_first_empty_levels'_shifts_from_the_polar_phase_eV": {"HSE06": [-0.31, -0.02]}, "lowest_sites_found": [{"what": "F", "bonded_sites": ["Al", "Hf", "Hf"], "nearest_dopant_A": 2.0}]}}, "r²SCAN+rVV10_structure_of_the_polar_phase": {"cell_A": [[10.47, 0.0, 0.0], [0.0, 10.013, 0.0], [0.0, 0.0, 10.082]], "fractional_positions": {"Al": "0.0403 0.0117 0.0231", "Hf": "0.0166 0.0098 0.4978; 0.9855 0.2369 0.2428; 0.9809 0.2387 0.7517; 0.0156 0.5111 0.9997; 0.0149 0.5049 0.4988; 0.9850 0.7422 0.2508; 0.9853 0.7402 0.7424; 0.2364 0.0071 0.2517; 0.2265 0.0085 0.7562; 0.2632 0.2421 0.0000; 0.2658 0.2403 0.5005; 0.2338 0.5085 0.2500; 0.2318 0.5087 0.7491; 0.2646 0.7439 0.0003; 0.2662 0.7414 0.5004; 0.5146 0.0097 0.9993; 0.5162 0.0103 0.4991; 0.4848 0.2416 0.2495; 0.4813 0.2417 0.7486; 0.5136 0.5081 0.9984; 0.5164 0.5086 0.5003; 0.4838 0.7406 0.2508; 0.4814 0.7424 0.7494; 0.7364 0.0086 0.2453; 0.7317 0.0112 0.7466; 0.7664 0.2404 0.9964; 0.7678 0.2411 0.4958; 0.7352 0.5057 0.2498; 0.7342 0.5092 0.7509; 0.7580 0.7427 0.0050; 0.7654 0.7422 0.4995", "O": "0.1375 0.1397 0.1259; 0.1182 0.1460 0.3751; 0.1322 0.1459 0.6280; 0.1037 0.1388 0.8835; 0.0678 0.4086 0.1764; 0.1842 0.4107 0.4309; 0.0649 0.4113 0.6802; 0.1821 0.4112 0.9285; 0.1336 0.6455 0.1255; 0.1166 0.6440 0.3753; 0.1312 0.6463 0.6245; 0.1130 0.6497 0.8752; 0.0665 0.9107 0.1805; 0.1843 0.9104 0.4309; 0.0637 0.9111 0.6791; 0.1775 0.9137 0.9400; 0.3856 0.1054 0.1253; 0.3681 0.1049 0.3752; 0.3816 0.1046 0.6253; 0.3604 0.1075 0.8755; 0.3161 0.3389 0.1808; 0.4341 0.3388 0.4312; 0.3150 0.3411 0.6798; 0.4315 0.3402 0.9302; 0.3833 0.6050 0.1251; 0.3669 0.6047 0.3752; 0.3823 0.6059 0.6246; 0.3635 0.6062 0.8750; 0.3174 0.8387 0.1818; 0.4337 0.8395 0.4314; 0.3115 0.8393 0.6844; 0.4316 0.8416 0.9297; 0.6364 0.1436 0.1229; 0.6184 0.1447 0.3721; 0.6318 0.1478 0.6224; 0.6082 0.1438 0.8740; 0.5667 0.4100 0.1792; 0.6828 0.4101 0.4287; 0.5655 0.4126 0.6822; 0.6833 0.4127 0.9295; 0.6331 0.6437 0.1252; 0.6171 0.6448 0.3748; 0.6338 0.6452 0.6255; 0.6128 0.6466 0.8762; 0.5681 0.9080 0.1779; 0.6846 0.9115 0.4286; 0.5636 0.9106 0.6786; 0.6861 0.9117 0.9296; 0.8961 0.1008 0.1074; 0.8691 0.1038 0.3665; 0.8823 0.1053 0.6174; 0.8501 0.1220 0.8596; 0.8176 0.3356 0.1799; 0.9340 0.3384 0.4248; 0.8161 0.3442 0.6727; 0.9292 0.3499 0.9247; 0.8832 0.6053 0.1245; 0.8659 0.6049 0.3750; 0.8839 0.6059 0.6244; 0.8651 0.6245 0.8758; 0.8169 0.8377 0.1806; 0.9345 0.8390 0.4319; 0.8168 0.8405 0.6826", "F": "0.9397 0.8678 0.9379"}}, "notes_on_the_results": {"doubts": ["The cell that is listed as tetragonal is so only on average. It has distorted with the cell's own period, and only 45% of the Hf and Zr that could have eight bonds keep them. An undistorted tetragonal phase would lie higher."]}, "run_times": ["one phase's search with PET-MAD, and its r²SCAN+rVV10 relaxations in our DFT code, 10 runs (96 atoms): 503 to 2,957 s each on 8 vCPUs (AMD EPYC, Intel Xeon).", "tighter r²SCAN+rVV10 relaxations of the phases in our DFT code, 6 runs (96 atoms): 81 to 991 s each on 8 vCPUs (AMD EPYC, Intel Xeon).", "r²SCAN+rVV10 single points in our DFT code, with a search for lower electronic states and Bader charges (96 atoms): 3,101 s on 8 vCPUs (Intel Xeon).", "the phases, bands and saddle relaxed again in r²SCAN, in our DFT code, with steps from PET-MAD (96 atoms): 5,064 s on 8 vCPUs (Intel Xeon).", "tighter r²SCAN relaxations of the phases in our DFT code (96 atoms): 541 s on 8 vCPUs (Intel Xeon).", "r²SCAN single points in our DFT code, with a search for lower electronic states (96 atoms): 1,606 s on 8 vCPUs (Intel Xeon).", "the phases, bands and saddle relaxed again in PBEsol, in our DFT code, with steps from PET-MAD (96 atoms): 3,237 s on 8 vCPUs (Intel Xeon).", "tighter PBEsol relaxations of the phases in our DFT code (96 atoms): 367 s on 8 vCPUs (Intel Xeon).", "PBEsol single points in our DFT code, with a search for lower electronic states (96 atoms): 253 s on 8 vCPUs (Intel Xeon).", "the phases, bands and saddle relaxed again in LDA, in our DFT code, with steps from PET-MAD (96 atoms): 4,313 s on 8 vCPUs (Intel Xeon).", "tighter LDA relaxations of the phases in our DFT code (96 atoms): 339 s on 8 vCPUs (Intel Xeon).", "LDA single points in our DFT code, with a search for lower electronic states (96 atoms): 229 s on 8 vCPUs (Intel Xeon).", "HSE06 single points in our DFT code, with a search for lower electronic states (96 atoms): 5,136 s on 16 vCPUs (Intel Xeon).", "HSE06 single points in our DFT code, with a search for lower electronic states (96 atoms): 95 s on one H100."]}